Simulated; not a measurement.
{"formula": "Na5Ce3Te8", "space_group": "R-3m", "property": "band gap", "method": {"name": "HSE06, without phonons or spin–orbit coupling", "program": "dft", "known_error": "In our tests HSE06 left no gap in two magnets that are measured to have one of about 1 eV or more."}, "notes": ["The calculation keeps the crystal's symmetry, so it could miss a gap that needs orbitals or charges to order, or atoms to pair.", "The remaining notes are on the crystal's structure and ground state.", "r²SCAN leaves the 4f electron of trivalent Ce at the Fermi level, which can make an insulator a metal. A partly filled 4f shell has several states in r²SCAN, and a calculation can end in one that is up to 0.1 eV per atom above the lowest.", "r²SCAN+rVV10 can give a metal moments that are too large, or that the real one lacks, and can choose the wrong order."], "caution": "Some of these results are doubtful; see the notes after them.", "values": {"band_gap_eV": 0.0, "sizes_of_the_largest_moments_within_atomic_spheres_μB": {"Ce": 1.0, "Te": 0.22}}, "structure": {"cell": {"a": 9.029, "c": 21.942}, "sites": [["Na", "3a", 0, 0, 0], ["Na", "3b", 0, 0, 0.5], ["Na", "9d", 0.5, 0, 0.5], ["Ce", "9e", 0.5, 0, 0], ["Te", "6c", 0, 0, 0.2525], ["Te", "18h", 0.1622, 0.8378, 0.5878]], "relaxed_in": "r²SCAN+rVV10", "starting_structure": "a calculated one from the Alexandria database"}, "ground_state": {"method": "r²SCAN+rVV10", "program": "dft", "energy_above_hull_meV_per_atom": 41, "band_gap_eV": 0.0, "band_gap_with_spin_orbit_eV": 0.0, "magnetic_order": "antiferromagnetic"}, "notes_on_the_results": {"notes": ["The moments change markedly in HSE06: one on Ce is 0.88 μB, against 0.00 μB in r²SCAN+rVV10.", "HSE06's run for the gap ends with other moments than the ground state's: the net moment per formula unit goes from 0.00 to 1.00 μB and the moment on one Ce goes from 0.00 to 0.88 μB.", "The remaining notes are on the crystal's structure and ground state.", "In its magnetic order, a distortion shifts atoms by up to 0.03 Å, which is averaged out in the structure that is given."]}, "run_times": {"this_property": ["HSE06 single point with band energies, 2 runs (32 atoms, 6 k-points, bands at 8 k-points, spin-polarised): 41 min to 2.2 h each on 32 vCPUs (Intel Xeon).", "PBEsol+U single point, 2 runs (32 atoms, 4 k-points, spin-polarised): 5.0 to 9.2 min each on 16 vCPUs (Intel Xeon).", "PBEsol+U search for the lowest filling of the orbitals (32 atoms, 4 k-points, spin-polarised, light settings): 19 min on 16 vCPUs (Intel Xeon).", "Together these used 101 vCPU-hours."]}}